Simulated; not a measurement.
{"formula": "In2VCl2F2", "space_group": "C2/m", "property": "refractive index and optical absorption", "method": {"name": "r²SCAN+U+rVV10 by independent particles, moved to HSE06's gap, without excitons, local fields, phonons or spin–orbit coupling", "program": "dft", "known_error": "We have no test on magnets, and in our tests on 54 other crystals with direct gaps over 1.2 eV, it missed the refractive index measured below the gap by 3% on average."}, "notes": ["In a magnet one shift for all transitions is crude, and those within an ion's own shell, which colour many such crystals, are missing. Local fields would lower the index and the absorption most for light polarised perpendicular to its layers. In our tests on four layered semiconductors, that index less the one within the layers was 0.2 to 0.6 too high, so a large birefringence may be half the real one, and a small one many times too small or of the wrong sign.", "Spin–orbit coupling, which is left out, may change the gap and this spectrum.", "HSE06 can hold up moments and open a false gap in a compound that is really a metal, as many with one d electron or a mixed valence are.", "The onsets share the error of HSE06's gap. In our tests on 44 magnetic insulators of 3d metals, HSE06 missed the measured gap, mostly an edge of absorption, by 0.7 eV on average, and was usually too wide.", "The remaining notes are on the crystal's structure and ground state.", "In our tests on five chlorides and bromides, the gap in r²SCAN with a U was up to 1.5 eV too narrow. We have tested no fluoride, whose gap may be several eV too narrow.", "r²SCAN+U+rVV10 can choose the wrong magnetic order, or give one to a crystal that really has none."], "caution": "Some of these results are doubtful; see the notes after them.", "values": {"refractive_index_at_long_wavelengths": 2.17, "electronic_permittivity": 4.69, "refractive_index_at_589_nm": 2.4, "refractive_index_at_589_nm_by_polarisation": {"at 22° from c": 2.16, "at 12° from a": 2.3, "along b": 2.7}, "birefringence_at_long_wavelengths": 0.291, "birefringence_at_589_nm": 0.541, "abbe_number": null, "onset_of_direct_absorption_at_1_per_μm_eV": 2.04, "onset_above_band_gap_eV": 0.1, "onset_of_direct_absorption_at_10_per_μm_eV": 3.23, "direct_absorption_at_589_nm_per_μm": 2.1, "efficiency_of_an_ideal_solar_cell_0.5_μm_thick_by_direct_absorption_percent": 18.9}, "structure": {"cell": {"a": 12.476, "b": 3.534, "c": 8.093, "beta": 123.74}, "sites": [["In", "4i", 0.1664, 0, 0.7277], ["V", "2a", 0, 0, 0], ["Cl", "4i", 0.4228, 0, 0.7413], ["F", "4i", 0.1801, 0, 0.0421]], "relaxed_in": "r²SCAN+U+rVV10 (U = 1 eV on V)", "starting_structure": "a calculated one from the Alexandria database"}, "ground_state": {"method": "r²SCAN+U+rVV10", "program": "dft", "energy_above_hull_meV_per_atom": 47, "magnetic_order": "antiferromagnetic"}, "notes_on_the_results": {"notes": ["Every transition is moved up by 0.62 eV, which makes the least direct gap 2.02 eV, as in HSE06. The band gap in HSE06 is 1.93 eV, and without phonons nothing is absorbed between the two.", "The transition across r²SCAN+U+rVV10's least direct gap is weak: its Kane energy 2|p|²/m is 0.05 eV, as a mean over polarisations. The first transition at that point whose mean Kane energy is 1 eV or more lies 1.43 eV higher.", "Some polarisation reaches 1 per μm at 2.02 eV, and at 2.67 eV all of them do, a spread of 0.65 eV. The first polarisation lies at 10° from a and the last nearly perpendicular to the ab plane, 88° apart. In between, the strongest absorption falls back to 1.8 per μm, at 2.48 eV.", "Up to 9 eV, the mean ε₂, smoothed by 0.1 eV, has peaks of 1.2 at 2.8 eV, 3.8 at 3.4 eV, 4.6 at 3.8 eV and 4.9 at 5.4 eV.", "Light of 589 nm lies above the direct gap, so the index there is the real part of a complex one, which we haven't tested and which can change fast with the wavelength. The mean index rises by 0.2054 from 656 to 486 nm, for an Abbe number of 6.8, which doesn't count, since the crystal absorbs at or near those wavelengths.", "Sunlight (AM1.5G) offers 16.2 mA/cm² above the band gap of 1.93 eV, of which a film 500 nm thick on a mirror, with no reflection at its front, absorbs 12.6 by direct transitions. With only the radiative loss of a perfect absorber with that gap, a film's efficiency would be 18.9%."]}, "run_times": {"this_property": ["HSE06 single point with band energies (14 atoms, 36 k-points, bands at 10 k-points, spin-polarised): 29 s on 16 vCPUs (AMD EPYC).", "r²SCAN+U+rVV10 single point with independent-particle optics (14 atoms, 144 k-points, 134 bands, k·p interpolation between the k-points, spin-polarised): 58 s on 16 vCPUs (AMD EPYC).", "r²SCAN+U+rVV10 single point with independent-particle optics (14 atoms, 144 k-points, 1 k-point for the optics, 31 empty bands, spin-polarised): 34 s on 16 vCPUs (AMD EPYC).", "Together these used 32 vCPU-minutes."]}}